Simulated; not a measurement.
{"formula": "CaMg3(CO3)4", "space_group": "R32", "property": "vacancy", "of": {"defect": "Mg vacancy", "charge": 0}, "method": {"name": "r²SCAN supercell, relaxed in a fixed cell", "program": "dft", "known_error": "In 25 pure metals the vacancy's energy was 0.3 eV from the measured one on average and up to 1.1 eV off, and five vacancies other than O's in compounds with a gap were 0.2 to 1.1 eV too low; no alloy or metallic compound was checked, and of magnetic compounds only two oxides, whose O vacancies were 0.3 and 0.9 eV too high."}, "notes": ["It is in a supercell of 120 atoms that repeats every 11.3 Å.", "In the compound the chemical potential of Mg is at most its element's, and wherever it is lower, the vacancy costs less by as much.", "Only the neutral defect was calculated, though in a crystal with a gap a charged one may cost less.", "The remaining notes are on the crystal's structure and ground state.", "The gap in r²SCAN is typically 20 to 30% too narrow, by our tests."], "caution": "Some of these results are doubtful; see the notes after them.", "structure": {"cell": {"a": 9.507, "c": 7.773}, "sites": [["Ca", "3a", 0, 0, 0], ["Mg", "9d", 0.5438, 0, 0], ["C", "3b", 0, 0, 0.5], ["C", "9e", 0.4553, 0, 0.5], ["O", "9e", 0.5909, 0, 0.5], ["O", "9e", 0.8649, 0, 0.5], ["O", "18f", 0.0106, 0.2088, 0.1826]], "relaxed_in": "r²SCAN", "starting_structure": "a measured one from the Crystallography Open Database"}, "values": {"formation_energy_with_its_atom_put_in_its_element_eV": 9.85, "the_same_with_no_atom_moved_eV": 10.45, "element_as": "hcp Mg (space group P6_3/mmc)", "change_of_net_moment_muB": 2.0}, "ground_state": {"method": "r²SCAN", "program": "dft", "energy_above_hull_meV_per_atom": 5, "magnetic_order": "none"}, "notes_on_the_results": {"notes": ["Relaxing moves the nearest atoms: 6 O by 0.08 to 0.27 Å outwards. The distances that shorten by 0.4 Å or more, to under 3.6 Å, are 2 Ca–O from 3.16 to 2.71 Å and 1 O–O from 3.39 to 2.99 Å.", "The crystal's gap in r²SCAN is 5.69 eV, and the vacancy leaves 2.0 empty states about 0.2 eV above the valence band.", "Many real oxides, nitrides and halides trap a hole on one or two anions beside a cation's vacancy, and a functional without exact exchange tends to spread it. So such a vacancy's empty levels may lie much deeper in the gap, and nothing here shows that it is a shallow acceptor.", "A learned potential (PET-OMat) gave DFT its first guess, and found no other low minimum by pushing the atoms around this vacancy. From the undistorted crystal, DFT reached the same energy. Four further starting structures for DFT had a new bond between two of the vacancy's anions. Those gave no clearly lower form."]}, "run_times": {"this_property": ["The learned potential PET-OMat, relaxations of a supercell with a vacancy (119 atoms, 1 defect position): 5.9 min on 16 vCPUs (AMD EPYC).", "r²SCAN relaxation in a fixed cell, 13 runs (8 k-points): from 52 s (119 atoms, 7 steps) to 3.3 min (119 atoms, spin-polarised, 7 steps) on 16 vCPUs (AMD EPYC), summing to 22 min.", "r²SCAN single point, 26 runs (119 atoms, spin-polarised): from 56 s (8 k-points) to 4.1 min (3×3×3 k-mesh) on 16 vCPUs, summing to 35 min.", "r²SCAN single point, 2 runs (20 atoms): 16 s (48 k-points) and 33 s (162 k-points) on 4 vCPUs (AMD EPYC).", "Together these used 17 vCPU-hours.", "Its runs, timed or not, include those on the perfect crystal, but not any shared ones behind its element's energy."]}}